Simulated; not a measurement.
{"formula": "GeSb2Te4", "space_group": "R3m", "property": "point defect", "of": {"defect": "interstitial Te"}, "method": {"name": "HSE06 supercell at one k-point, with the atoms held where r²SCAN+rVV10 left them after a search in PBEsol, and corrected for its size", "program": "VASP 6.6.1, with our DFT code for the band gap and the permittivities, our DFT code for the step to the valence-band top, and pydefect 0.10.1 for the correction", "known_error": "This sort of defect wasn't checked systematically, but donors' levels deeper than 0.1 eV were 0.3 eV from measured ones on average, and anion vacancies' 0.5 eV. Any check of this hybrid's levels against measurement, here or in the notes, used r²SCAN's step from the supercell's highest filled level to the valence-band top. None was repeated with the hybrid's own step, which is used here. That step is calculated in our DFT code, and is taken to be the same in VASP. At its one k-point the perfect supercell has relaxed to a structure that differs by 0.06 Å (root mean square) from the crystal's own cell. The band edges are that cell's, and the supercell's may differ, so the levels' places in the gap are less sure."}, "notes": ["Only its likeliest places were calculated, so a lower one may have been missed. Only the nearest neighbours are listed, so longer bonds may be left out.", "The remaining notes are on the crystal's structure and ground state.", "Without spin–orbit coupling, a narrow gap in r²SCAN+rVV10 of a compound of Sb, Te, Hg or Tl can be too wide as well as too narrow.", "With spin–orbit coupling a gap in r²SCAN+rVV10 is usually too narrow, so it needn't be nearer the real one than the gap without."], "caution": "Some of these results are doubtful; see the notes after them.", "structure": {"cell": {"a": 4.223, "c": 42.779}, "sites": [["Ge", "3a", 0, 0, 0], ["Sb", "3a", 0, 0, 0.2422], ["Sb", "3a", 0, 0, 0.4816], ["Te", "3a", 0, 0, 0.1081], ["Te", "3a", 0, 0, 0.3663], ["Te", "3a", 0, 0, 0.6164], ["Te", "3a", 0, 0, 0.8624]], "relaxed_in": "r²SCAN+rVV10", "starting_structure": "a calculated one from the Materials Project"}, "values": {"host_band_gap_eV": 0.4, "stable_charges": [0, -2], "further_charges_may_be_stable": true, "transition_levels": [{"charges": "0/-2", "above_valence_band_eV": 0.09, "below_conduction_band_eV": 0.32}]}, "ground_state": {"method": "r²SCAN+rVV10", "program": "our DFT code", "energy_above_hull_meV_per_atom": 17, "magnetic_order": "none"}, "notes_on_the_results": {"notes": ["Charges from +4 to −2 were calculated, in a supercell of 49 atoms whose images lie 11.2 Å apart. There, at one mean-value k-point, away from Γ, VASP relaxed 21 defect structures with PBEsol, and then, with r²SCAN+rVV10, the best at each charge that the defect held. A relaxation stops, often at its first step in the second functional, once it is predicted to gain under 4 meV more in the first or 8 meV in the second, and that gain is counted. One that runs out of steps may have up to 50 meV left. The size correction (after Kumagai and Oba) uses a static permittivity of 23 to 141 by axis, from our DFT code's perturbation theory with r²SCAN. That functional gives this crystal a direct gap of only 0.33 eV, so the permittivity is a rough one, from a coarse k-mesh that avoids the points of high symmetry.", "VASP then ran HSE06 on five of the defect's structures and on the perfect cell, with the atoms held. Those are the states that were stable in r²SCAN or might become so, and the hybrid hasn't tested any other charge. The valence-band top is the perfect cell's highest level, moved by HSE06's own step from its k-point to the true top, and the gap of 0.4 eV is HSE06's by our DFT code. Spin–orbit coupling is left out, and may narrow that gap by up to a few tenths of an eV. The step from the perfect cell's highest filled level to the valence-band top is 0.42 eV, by two HSE06 runs in our DFT code on r²SCAN+rVV10's structures: the perfect supercell at its one k-point, and the crystal's own cell on a k-mesh. Having only one k-point shifts that level, usually downwards through the exact exchange, and counting the step from it cancels that error.", "As the Fermi level rises through the gap, the defect's charge goes from 0 to −2. (0/−2) lies 0.09 eV above the valence-band top and 0.32 eV below the conduction-band bottom. It takes more than one electron at once, but there the charge −1 lies 0.07 eV higher, so near that a negative U isn't shown. No positive state was found to be stable in the gap (though the crossing (+1/0) lies only 0.02 eV inside the valence band).", "Counting from the valence-band top, the study from r²SCAN+rVV10's energies, in the same gap, has (0/−2) at 0.04 eV.", "At a charge of −2, it has 6 Te at 2.98 to 3.14 Å. At a charge of 0, it has 6 Te at 2.92 to 3.17 Å.", "The remaining notes are on the crystal's structure and ground state.", "The crystal's relaxation moved far from the starting structure.", "Another structure of this formula, one from Alexandria in space group R-3m, lies 9 meV per atom below the crystal."]}, "run_times": {"this_property": ["Our DFT code, r²SCAN single point, 2 runs (7 atoms): 5 s (49 k-points) and 11 s (196 k-points) on 4 vCPUs (AMD EPYC).", "Our DFT code, r²SCAN single point with band energies, 7 runs (7 atoms): from 9 s (100 k-points, bands at 4 k-points) to 18 s (121 k-points, bands at 88 k-points) on 4 vCPUs (AMD EPYC), summing to 84 s.", "Our DFT code, HSE06 single point with band energies, 2 runs (7 atoms, 100 k-points): 30 min (bands at 3 k-points) and 34 min (bands at 5 k-points) on 16 vCPUs (AMD EPYC).", "Our DFT code, r²SCAN DFPT permittivity and Born charges with their ground state (7 atoms, 49 k-points): 7.0 min on 4 vCPUs (AMD EPYC).", "Our DFT code, r²SCAN DFPT Γ-point phonons with their ground state (7 atoms, 49 k-points): 7.3 min on 16 vCPUs (AMD EPYC).", "pydefect, finite-size charge corrections, 25 runs: 2 to 3 s each on 4 vCPUs, summing to 67 s.", "Our DFT code, HSE06 single point of the perfect supercell for the step to the valence-band top (49 atoms, 1 k-point): 88 s on 16 vCPUs (Intel Xeon).", "Our DFT code, HSE06 single point with band edges for the step to the valence-band top (7 atoms, 98 k-points): 51 s on 16 vCPUs (Intel Xeon).", "Its runs, timed or not, include those on the perfect crystal, and the semilocal search for the defect's structures."]}}